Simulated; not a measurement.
{"formula": "HoPtGe2", "space_group": "Immm", "property": "relaxed structure and formation energy", "method": {"name": "r²SCAN", "program": "our DFT code", "known_error": "On compounds of trivalent lanthanides with 4f in the core in our tests, it missed measured volumes by 1.5% and five formation enthalpies by 0.1 eV per atom on average. Its competing phases and elements may have used any of our builds. Put on one zero, their energies agreed within 0.13 meV per atom in nine of ten, but about one magnetic run in fifty ended in another state."}, "notes": ["A learned potential took the relaxation's first steps, and DFT finished it. No distortion of lower symmetry was looked for, except any that an order of spins or orbitals brings, so the crystal may be unstable against one.", "The values with spin–orbit coupling rest on a further run, with no atom moved. All the others leave it out. In our tests on six compounds, our DFT code and VASP differed by 0.01 eV per atom on average in the coupling's effect on the formation energy. The coupling's change in the states at the Fermi level is from a coarse mesh of k-points, which in our tests left it up to 0.06 per eV per atom off.", "The hull is built from a list of measured and predicted phases of these elements, in the same method. Most of those were relaxed by a learned potential and then loosely by DFT, which in a few left the potential's cell as it was.", "The states at the Fermi level are averaged over about 0.1 eV.", "A label such as Ho1 counts that element's sites, in the structure's order.", "The formation energy is relative to hcp Ho (taken without spin, though weak 5d moments would lower that metal by about 20 meV per atom in r²SCAN with 4f frozen), fcc Pt and diamond Ge.", "Ho is calculated as trivalent, with its 4f electrons held in the core, so their moment and levels are left out. Its PAW file is pslibrary's, regenerated with an added f projector that was set by agreement with VASP.", "Holding 4f in the core leaves false steps in formation energy from one lanthanide to the next. The energy above the hull mostly cancels these steps. A frozen 4f shell overstates the lanthanides' contraction.", "Its values with spin–orbit coupling are our DFT code's without it, plus the changes that VASP finds in r²SCAN, since our DFT code can't add it with our PAW files that hold 4f electrons in the core."], "values": {"formation_energy_eV_per_atom": -0.929, "energy_above_hull_meV_per_atom": 10, "band_gap_eV": 0.0, "states_at_fermi_level_per_eV_per_atom": 0.26, "unenhanced_sommerfeld_coefficient_mJ_per_K2_per_mol_of_atoms": 0.62, "density_g_per_cm3": 10.99, "volume_Å3_per_atom": 19.08, "magnetic_order_without_4f_moments": "none", "formation_energy_with_spin_orbit_eV_per_atom": -0.91, "band_gap_with_spin_orbit_eV": 0.0, "states_at_fermi_level_with_spin_orbit_per_eV_per_atom": 0.26, "dimensions_of_bonding": 3, "is_polar": false, "nearest_neighbours_Å": {"Ge–Ge": 2.37, "Pt–Ge": 2.47, "Ho–Ge": 2.98}, "neighbours": {"Ho1": "10 Ge (4 at 3.21, 4 at 3.35 and 2 at 3.45 Å) and 4 Pt at 3.24 Å", "Ho2": "8 Ge (4 at 2.98, 2 at 2.99 and 2 at 3.03 Å) and 6 Pt (4 at 3.18 and 2 at 3.29 Å)", "Pt": "5 Ge at 2.47 to 2.62 Å and 5 Ho (2 at 3.18, 2 at 3.24 and 1 at 3.29 Å)", "Ge1": "1 Ge at 2.37 Å, 2 Pt at 2.48 Å and 4 Ho at 3.35 Å [4 more Ge at 3.29 Å]", "Ge2": "1 Ge at 2.42 Å, 2 Pt at 2.50 Å and 6 Ho (2 at 2.99 and 4 at 3.21 Å)", "Ge3": "3 Pt (2 at 2.47 and 1 at 2.62 Å), 1 Ge at 2.61 Å and 4 Ho (2 at 2.98, 1 at 3.03 and 1 at 3.45 Å) [4 more Ge at 3.18 to 3.29 Å]"}, "shortest_distances_of_other_pairs_Å": {"Ho–Ho": 3.88, "Pt–Pt": 3.98}, "lowest_mixture_of_other_formulas": [{"formula": "HoPtGe", "space_group": "Pmmn", "share_of_atoms": 0.75, "formation_energy_eV_per_atom": -1.253, "structure_is_by_analogy": true}, {"formula": "Ge", "share_of_atoms": 0.25}], "energy_above_that_mixture_meV_per_atom": 10}, "measured": ["Measured at an unlisted temperature: a = 4.292 Å, b = 8.702 Å and c = 16.172 Å (Zeitschrift für Kristallographie 205, 321, 1993; COD 8104481). The relaxed volume is 1.1% larger. In the measured cell, the relaxed fractional coordinates put every atom within 0.05 Å of its measured place.", "The measured magnetic order is antiferromagnetic, by magnetometry (Gil et al., Journal of Alloys and Compounds, 2001). The calculation holds the 4f electrons of Ho in the core, and so leaves out their moments.", "A real order can be non-collinear, or repeat over a longer distance than any of the few arrangements that are calculated.", "Measured: volume 18.88 Å³/atom (diffraction).", "Measured: volume 19.27 Å³/atom (diffraction)."], "structure": {"cell": {"a": 4.294, "b": 8.673, "c": 16.398}, "sites": [["Ho", "4g", 0, 0.2368, 0], ["Ho", "4i", 0, 0, 0.2005], ["Pt", "8l", 0, 0.2478, 0.3522], ["Ge", "4i", 0, 0, 0.4277], ["Ge", "4j", 0.5, 0, 0.0738], ["Ge", "8l", 0, 0.3497, 0.2019]], "relaxed_in": "r²SCAN", "before_relaxation": {"source": "a measured one from the Crystallography Open Database", "space_group": "Immm", "cell": {"a": 4.292, "b": 8.702, "c": 16.172}, "sites": [["Ho", "4g", 0, 0.2368, 0], ["Ho", "4i", 0, 0, 0.2024], ["Pt", "8l", 0, 0.2491, 0.3525], ["Ge", "4i", 0, 0, 0.4248], ["Ge", "4j", 0.5, 0, 0.0746], ["Ge", "8l", 0, 0.3494, 0.1992]]}}, "notes_on_the_results": {"notes": ["Learned potentials relaxed some other structures of this formula and put them higher, and DFT didn't calculate them. The nearest is in space group Cmcm, and is estimated to lie about 70 meV per atom higher.", "The relaxed crystal is itself among the listed phases, one from the Materials Project, and the Materials Project or the COD lists a sample in its space group.", "No lower state came from starting with parallel spins.", "Its electrons could fill whole bands, but these overlap the next by at least 1.60 eV."]}, "run_times": {"relaxation_and_ground_state": ["The learned potential PET-OMat, first guess at the structure, which DFT may not use (16 atoms): 9 s on 4 vCPUs (AMD EPYC).", "Our DFT code, r²SCAN single point, 2 runs (16 atoms): 19 s (135 k-points, light settings) and 23 s (40 k-points, spin-polarised) on 4 vCPUs (AMD EPYC).", "Our DFT code, r²SCAN single point, 3 runs (16 atoms): from 13 s (135 k-points, spin-polarised, light settings) to 17 s (288 k-points) on 16 vCPUs (AMD EPYC), summing to 44 s.", "Our DFT code, r²SCAN relaxation, 2 runs (16 atoms): 18 s (135 k-points, 6 steps) and 29 s (288 k-points, 5 steps) on 16 vCPUs (AMD EPYC).", "Our DFT code, r²SCAN single point with band energies (16 atoms, 135 k-points, bands at 123 k-points): 23 s on 16 vCPUs (AMD EPYC)."]}}